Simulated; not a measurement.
{"material": "amorphous Al oxynitride with 39% N", "nominal_atomic_percent": {"Al": 44.34, "N": 21.71, "O": 33.95}, "how_its_cells_were_made": "The learned potential PET-MAD-S 1.6 cooled 6 melts of about 97 atoms (starting temperature 3400 to 3900 K) at 75 to 86 K/ps, with its pressure corrected to DFT's, to 45% of their starting temperature, and then to 300 K in a few ps. VASP, in r²SCAN+rVV10 without spin, then relaxed each glass's atoms and volume at 0 K. Springs kept the hot anions from pairing. So fast a quench leaves more disorder than a real glass has, and the composition may really crystallise or unmix.", "cell": "Number 1 of 6. One cell's values scatter about the glass's.", "atoms_in_the_cell": {"Al": 43, "N": 21, "O": 33}, "structure": {"method": "A learned potential's quench, last relaxed in r²SCAN+rVV10 by our DFT code.", "cubic_cell_side_angstrom": 10.289, "positions_angstrom": {"Al": [[9.18, 6.0, 0.77], [0.79, 6.76, 2.8], [5.95, 5.58, 4.78], [2.27, 2.22, 4.65], [6.48, 2.65, 0.01], [4.01, 1.94, 9.05], [7.67, 4.88, 8.49], [6.36, 5.83, 0.64], [9.88, 8.8, 1.41], [5.47, 3.62, 7.26], [5.4, 0.58, 6.6], [9.25, 1.17, 10.1], [7.38, 4.55, 2.82], [6.32, 9.9, 3.86], [5.49, 2.47, 4.26], [1.97, 7.71, 7.16], [2.63, 9.24, 1.5], [1.89, 7.35, 10.14], [10.15, 3.51, 9.28], [2.64, 10.06, 8.66], [7.94, 2.02, 7.4], [7.88, 7.11, 3.52], [5.07, 7.84, 2.39], [9.29, 9.31, 4.05], [0.96, 0.2, 6.17], [0.97, 0.79, 3.01], [3.34, 9.4, 4.59], [10.18, 3.47, 2.22], [8.18, 4.59, 5.85], [3.77, 1.9, 1.83], [2.96, 5.14, 8.81], [8.12, 1.43, 2.4], [7.03, 7.94, 8.48], [2.19, 4.91, 1.64], [4.52, 7.8, 9.61], [0.38, 5.75, 7.48], [6.12, 10.29, 0.51], [8.01, 9.39, 6.34], [10.06, 8.59, 8.82], [4.57, 7.22, 6.67], [2.23, 3.29, 7.12], [1.68, 1.92, 0.51], [2.62, 5.54, 5.02]], "N": [[4.92, 1.53, 0.35], [0.84, 7.09, 8.69], [3.73, 6.78, 8.24], [9.62, 7.77, 3.15], [6.79, 3.19, 8.52], [7.86, 5.51, 4.4], [3.85, 3.58, 8.15], [7.58, 1.19, 0.61], [1.23, 4.28, 8.3], [1.89, 0.22, 4.51], [1.3, 9.43, 7.62], [7.6, 8.86, 4.56], [1.31, 7.99, 1.49], [2.29, 0.71, 1.71], [1.37, 6.34, 6.05], [0.32, 5.2, 1.78], [7.1, 0.45, 7.1], [3.12, 8.88, 10.03], [0.02, 2.52, 0.59], [9.54, 0.2, 2.61], [7.68, 6.1, 1.82]], "O": [[9.64, 9.99, 5.67], [8.58, 8.47, 7.83], [8.49, 3.16, 2.64], [2.63, 3.81, 5.41], [5.87, 7.01, 3.65], [3.89, 2.14, 3.57], [9.15, 7.68, 0.16], [2.3, 1.45, 9.26], [8.92, 5.34, 7.28], [6.42, 4.91, 6.52], [4.99, 6.95, 0.88], [8.39, 2.91, 5.98], [4.16, 0.54, 7.89], [5.26, 2.33, 6.01], [9.34, 2.04, 8.53], [2.69, 5.75, 0.19], [2.38, 5.79, 3.23], [6.68, 1.33, 3.49], [6.03, 8.89, 9.63], [4.94, 10.16, 4.97], [4.32, 5.94, 5.45], [5.84, 4.08, 3.73], [0.94, 2.57, 3.4], [8.94, 4.74, 9.77], [6.23, 4.1, 0.95], [5.97, 9.4, 2.11], [10.07, 9.91, 10.1], [3.34, 8.36, 6.01], [2.75, 3.27, 1.21], [3.61, 8.68, 2.95], [6.11, 7.93, 6.99], [6.79, 6.27, 9.21], [1.58, 1.86, 6.39]]}}, "density": {"method": "The volume that VASP's r²SCAN+rVV10 gave after the learned potential's quench.", "known_error": "It was 4% from the measured density (root mean square) in 45 oxide glasses and dense films.", "g_per_cm3": 3.02}, "thermal_conductivity": {"method": "Calculated by the harmonic theory of Allen and Feldman, in r²SCAN+rVV10 without spin, by our plane-wave PAW DFT code. That relaxed the cell's atoms again at its volume, to 0.003 eV/Å, and found its force constants by perturbation theory, at 500 eV and Γ. They were interpolated to 4×4×4 wavevectors, with the long-ranged forces of the Born charges. A mode's diffusivity sums its couplings to the others by the heat flux, and we gave that sum's delta function a Gaussian's standard deviation of 1.7 meV, which is four spacings of the lower half of the modes. The modes have Bose–Einstein statistics, and the structure is frozen at every temperature. Anharmonicity, the long free paths of sound waves, any electrons' heat and a film's interfaces are left out.", "known_error": "It usually reads low, and it failed its check on films. For about 55 bulk oxide glasses at room temperature, it gave a median 0.8 of the measured value, and 0.65 to 1.1 for eight in ten. About a quarter of those were measured as diffusivities, which we multiplied by our own heat capacities. For 19 oxide and nitride films the median was 0.8 too, but that range was 0.5 to 1.6, and it predicted the changes between one laboratory's films no better than assuming none. In–Zn and In–Ga–Zn oxides read 0.45 to 0.75, and no oxide of Hf or Zr could be checked. Other temperatures are nearly unchecked, and the cold values can be much lower still, as Si₃N₄'s was at 100 K.", "cautions": ["Some of these results are doubtful; see the notes after them."], "at_300_k_w_per_m_k": 1.51, "along_x_y_and_z_at_300_k_w_per_m_k": [1.46, 1.52, 1.54], "by_temperature_w_per_m_k": {"100 K": 0.559, "150 K": 0.906, "200 K": 1.17, "250 K": 1.37, "300 K": 1.51, "400 K": 1.69, "500 K": 1.79, "600 K": 1.86}, "notes_on_the_results": {"cautions": ["In this cell, halving or doubling the Gaussian changes the value at 100 K by 14%."]}}, "dielectric_response": {"method": "Perturbation theory in r²SCAN+rVV10 by our DFT code, on a shifted 2×2×2 mesh, with the ions' part from the harmonic modes at Γ. One soft mode can dominate that part in a cell.", "known_error": "These weren't themselves checked against measurements. In 356 oxide cells both constants were a median 2% above those of a method in VASP, whose static constant erred by about 25% against measured oxides. That one was 1.6 to 1.8 times too high for five of nine films with much La or Zr, and only 0.4 to 0.6 of the four highest measured constants, those of Nb₂O₅, SrTa₂O₆, LaLuO₃ and a bismuth borate.", "electronic_dielectric_constant": 3.33, "static_dielectric_constant": 8.29, "mean_born_charges_e": {"Al": 2.64, "N": -2.28, "O": -1.99}}, "run_times": ["r²SCAN+rVV10 relaxation, perturbation theory with a field and Allen–Feldman sums in our DFT code (97 atoms): 291 s on 16 vCPUs (AMD EPYC)."]}